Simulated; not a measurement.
{"formula": "AgMg2AlSe4", "space_group": "I-42m", "property": "second-order optical susceptibility", "method": {"name": "r²SCAN perturbation theory to third order, for the electrons at low frequency with the ions held, on the structure from r²SCAN+rVV10", "program": "The DFT code, with our own scripts for the figures over directions", "known_error": "In our tests on 17 crystals with gaps over 1.5 eV in r²SCAN, a main entry was typically 15% from the one measured with infrared light and at worst 3 times it, in NaNO₂, and small entries were far rougher."}, "notes": ["The response has local fields but no excitons, and keeps r²SCAN's own gap, which is about 2.5 eV on its k-mesh, though a mesh can miss the band edges.", "d is half of χ⁽²⁾, in Voigt's notation with x, y and z along a, b and c. Symmetry, and Kleinman's at low frequency, gives the entries that aren't listed, and all change sign in the inverted crystal.", "A powder's d is Kurtz and Perry's root mean square over orientations, which ignores phase matching. The largest d is a size, without its sign.", "Miller's ratio is the powder's d over the cube of the mean linear susceptibility.", "The remaining notes are on the crystal's structure and ground state.", "r²SCAN+rVV10 puts Cu's and Ag's filled d levels too high, so such a compound's gap is typically 0.6 to 1.1 eV too narrow, and can close."], "caution": "Some of these results are doubtful; see the notes after them.", "structure": {"cell": {"a": 5.971, "c": 11.289}, "sites": [["Ag", "2a", 0, 0, 0], ["Mg", "4d", 0, 0.5, 0.25], ["Al", "2b", 0, 0, 0.5], ["Se", "8i", 0.2305, 0.2305, 0.3775]], "relaxed_in": "r²SCAN+rVV10", "starting_structure": "a calculated one from the Alexandria database"}, "values": {"powder_d_pm_per_V": 4.2, "largest_d_with_pump_and_harmonic_polarised_alike_pm_per_V": 5.74, "light_polarised_for_that_d": "at θ = 55° from z and φ = 45° from x", "d_pm_per_V": {"d14": -4.97}, "refractive_indices_for_light_polarised": {"across c": 2.269, "along c": 2.211}, "miller_ratio_pm_per_V": 0.063}, "ground_state": {"method": "r²SCAN+rVV10", "program": "dft", "energy_above_hull_meV_per_atom": 10, "magnetic_order": "none"}, "notes_on_the_results": {"notes": ["The k-points, the basis and the real-space grids leave an error of up to about 21% of the largest entry of χ⁽²⁾. That is the program's own bound, whose part from the k-points was 2 to 25 times the true error in our tests."]}, "run_times": {"this_property": ["r²SCAN DFPT Raman tensors and χ⁽²⁾ with their ground state, 2 runs (8 atoms, 6×6×6 k-mesh for the field's response in a reduced basis): 8.0 min (5×5×5 k-mesh) and 10 min (4×4×4 k-mesh) on 16 vCPUs (Intel Xeon)."]}}